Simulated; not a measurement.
{"formula": "Pt2PoO4", "space_group": "I4_1/a", "property": "band gap", "method": {"name": "HSE06, without phonons or spin–orbit coupling, but for the values that name the coupling", "program": "dft", "known_error": "We have no test on such crystals, and in our tests on nine compounds of Pd, Pt or Ir without moments, none an oxide, fluoride or chloride, HSE06 missed the measured gap by 0.3 eV on average, either way."}, "notes": ["HSE06's band edges were sought on its k-mesh, at points where the ground state's bands lie at or near their edges, and where its own levels pointed to a narrower gap. So a place that symmetry doesn't fix is usually taken from those bands, and is only rough.", "The change that spin–orbit coupling makes to the gap is from HSE06 made self-consistent with it.", "Coordinates of k are in the reciprocal axes of the conventional cell.", "The remaining notes are on the crystal's structure and ground state.", "Rough estimates, from structures that learned potentials relaxed, put some other structures of this formula higher, and DFT didn't calculate them.", "Nearly all the compounds of Po from which the hull is built are copies of like elements' compounds, so a missing competing phase is likelier than usual."], "caution": "Some of these results are doubtful; see the notes after them.", "structure": {"origin_choice": 2, "cell": {"a": 5.958, "c": 9.878}, "sites": [["Pt", "8c", 0, 0, 0], ["Po", "4b", 0, 0.25, 0.625], ["O", "16f", 0.1623, 0.0593, 0.8213]], "relaxed_in": "r²SCAN", "starting_structure": "a guess, made by putting other elements into another crystal's structure, with its cell estimated from like compounds, by learned potentials and a fit to DFT's volumes"}, "values": {"band_gap_eV": 0.62, "gap_type": "indirect", "valence_top_at": "near k = (0.53, 0.01, 0)", "conduction_bottom_at": "near k = (0.31, 0.2, 0.45)", "least_direct_gap_eV": 0.85, "least_direct_gap_at": "near k = (0.34, 0.05, 0.46)", "band_gap_with_spin_orbit_eV": 0.14, "least_direct_gap_with_spin_orbit_eV": 0.24}, "ground_state": {"method": "r²SCAN", "program": "dft", "energy_above_hull_meV_per_atom": 76, "band_gap_eV": 0.0, "band_gap_with_spin_orbit_eV": 0.0, "magnetic_order": "none"}, "notes_on_the_results": {"notes": ["The structure was relaxed as a metal's, since r²SCAN leaves it no gap.", "In so narrow a gap the coupling may have inverted the bands, which this calculation doesn't check.", "The remaining notes are on the crystal's structure and ground state.", "Spin–orbit coupling takes the ground state's density of states at the Fermi level from 0.27 to 0.52 per eV per atom. So large a change may come from a sharp peak, and is then unreliable."]}, "run_times": {"this_property": ["HSE06 single point with band energies, 4 runs (14 atoms, 5×5×5 k-mesh): from 65 s (bands at 14 k-points) to 1.7 min (bands at 15 k-points) on 16 vCPUs (Intel Xeon), summing to 5.5 min.", "HSE06 single point (14 atoms, 5×5×5 k-mesh): 44 s on 16 vCPUs (Intel Xeon).", "HSE06+SOC single point with band energies, 3 runs (14 atoms, 5×5×5 k-mesh, bands at 3 k-points): 8.5 to 14 min each on 32 vCPUs (Intel Xeon), summing to 32 min.", "Together these used 19 vCPU-hours."]}}